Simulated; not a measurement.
{"formula": "C14H14O3", "space_group": "P-1", "property": "band gap under pressure", "method": {"name": "r²SCAN+rVV10, from cells of slightly less and more volume with the shape and atoms relaxed, at 0 K", "program": "dft", "known_error": "In our tests of r²SCAN on nine mostly stiff crystals without moments, the gap's dE/d ln V was on average 1.0 eV from the measured one and its dE/dP 7 meV per GPa, though a soft crystal's error per GPa can be many times that."}, "notes": ["Its molecules, chains or layers are only weakly bound to one another, so the modulus, and any slope per GPa, is rough.", "The remaining notes are on the crystal's structure and ground state.", "In a crystal of molecules, the gap in r²SCAN+rVV10 was typically 35 to 45% narrower than by G₀W₀ in our tests."], "caution": "Some of these results are doubtful; see the notes after them.", "structure": {"cell": {"a": 7.07, "b": 7.41, "c": 10.522, "alpha": 88.47, "beta": 74.18, "gamma": 76.09}, "sites": [["C", "2i", 0.0126, 0.2103, 0.2898], ["C", "2i", 0.0688, 0.4718, 0.1573], ["C", "2i", 0.053, 0.4047, 0.7399], ["C", "2i", 0.1015, 0.2783, 0.1708], ["C", "2i", 0.1114, 0.669, 0.6032], ["C", "2i", 0.1478, 0.4733, 0.617], ["C", "2i", 0.2035, 0.7387, 0.4814], ["C", "2i", 0.2268, 0.1486, 0.0558], ["C", "2i", 0.2787, 0.3559, 0.5081], ["C", "2i", 0.3277, 0.6269, 0.375], ["C", "2i", 0.3705, 0.4277, 0.3863], ["C", "2i", 0.3897, 0.6618, 0.8512], ["C", "2i", 0.4107, 0.7229, 0.2525], ["C", "2i", 0.5016, 0.2917, 0.284], ["H", "2i", 0.0347, 0.0614, 0.3009], ["H", "2i", 0.1348, 0.5284, 0.0641], ["H", "2i", 0.179, 0.1516, 0.6854], ["H", "2i", 0.1675, 0.1773, 0.9696], ["H", "2i", 0.174, 0.8886, 0.4736], ["H", "2i", 0.229, 0.0047, 0.0813], ["H", "2i", 0.2859, 0.5764, 0.8461], ["H", "2i", 0.3032, 0.792, 0.9053], ["H", "2i", 0.3832, 0.1625, 0.0253], ["H", "2i", 0.3581, 0.6881, 0.1698], ["H", "2i", 0.3607, 0.8729, 0.2712], ["H", "2i", 0.4178, 0.1158, 0.4316], ["H", "2i", 0.4242, 0.3114, 0.7792], ["H", "2i", 0.4963, 0.5851, 0.903], ["O", "2i", 0.0786, 0.2217, 0.7622], ["O", "2i", 0.3148, 0.1737, 0.5238], ["O", "2i", 0.4682, 0.8797, 0.6941]], "relaxed_in": "r²SCAN+rVV10", "starting_structure": "a measured one from the Crystallography Open Database"}, "values": {"gap_slope_with_pressure_meV_per_GPa": -48.7, "gap_slope_with_log_volume_eV": 0.66, "least_direct_gap_slope_with_log_volume_eV": 0.66, "hydrostatic_bulk_modulus_GPa": 13.5}, "ground_state": {"method": "r²SCAN+rVV10", "program": "dft", "energy_above_hull_meV_per_atom": 143, "band_gap_eV": 2.22, "magnetic_order": "none"}, "notes_on_the_results": {"notes": ["With 2% less and more volume (steps of 0.02 in ln V), and the shape and atoms relaxed, the pressure changes by +0.30 and −0.24 GPa, which is a bulk modulus of 13.5 GPa. Each 1% of volume changes a by 0.46%, b by 0.29% and c by 0.32%, and the angles too.", "The r²SCAN+rVV10 gap changes by −13 meV when squeezed and by +13 meV when stretched, so dE/d ln V is 0.66 eV and dE/dP is −48.7 meV per GPa.", "The gap stays direct, so the least direct gap has nearly the same slope.", "A slope of under 1 eV in the volume is within the method's error, so even its sign is unsure.", "The remaining notes are on the crystal's structure and ground state.", "Its volume ends 6% smaller than in the measured structure from which it began. The calculation leaves out thermal and zero-point expansion."]}, "run_times": {"this_property": ["r²SCAN+rVV10 relaxation in a fixed cell, 11 runs (62 atoms, 90 k-points): from 29 s (1 step) to 3.6 min (12 steps) on 16 vCPUs, summing to 20 min.", "r²SCAN+rVV10 single point with band energies, 3 runs (62 atoms, 18 k-points): from 7 s (bands at 38 k-points) to 30 s (bands at 54 k-points) on 16 vCPUs, summing to 55 s.", "Together these used 5.7 vCPU-hours."]}}